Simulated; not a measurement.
{"material": "amorphous Si₇₀P₂₀Al₅Ge₅ oxide", "family": "silicate glasses and oxynitrides", "design": {"base": "Si", "second": "Ge", "second_percent": 5, "third": "Al", "third_percent": 5, "fourth": "P", "fourth_percent": 20, "nitrogen": 0}, "nominal_atomic_percent": {"Al": 1.63, "Ge": 1.63, "O": 67.48, "P": 6.5, "Si": 22.76}, "method": "One cell of this glass, which learned potentials quenched from the melt and DFT then relaxed. One cell's values scatter about the glass's. Springs kept the hot anions from pairing. So fast a quench leaves more disorder than a real glass has, and the composition may really crystallise or unmix. VASP then calculated the cells in r²SCAN+rVV10 at one k-point, without spin. A cell counts as relaxed if no force is over 0.15 eV/Å. A learned potential proposes how the ions follow a strain or a field, and directions in which it slides are pinned. That can leave one cell's modulus a fifth too high. The moduli are Voigt's averages, an upper bound. Neighbours are counted within 1.32 times the cation's usual distance to its three nearest anions, and their means are over the cations. The mean bond length averages each kind of bond's median. The formation energy is from the elements' crystals and molecules, whose runs had their own cutoff and k-meshes, with no correction. The electrons' responses are plain r²SCAN's. The spectrum is of independent electrons on a finer mesh, with the empty bands raised by HSE06's shift. Tauc's line is fitted where α is 30,000 to 200,000 per cm, and no gap is given where it ends well below the cells' lowest transitions. The index is at 633 nm, from ε∞ in a finite field, with that spectrum's dispersion.", "check_against_measurements": {"summary": "Against measurements on dense films and bulk glasses of oxides and oxynitrides, this method's mean error, and its root-mean-square error in a change, were: density 1% low and 5% (45 cases); Young's modulus 18% low and 21% (29 cases); index 1% high and 3% (34 cases); dielectric constant κ 3% low and 37% (76 cases); Tauc gap 13% low and 23% (31 cases, and 1 with no value). Over amorphous materials of all sorts, they were 1% high and 2% for 50 bond lengths, and 1% high and 13% for 53 coordination numbers. No formation energy or thermal conductivity was compared.", "properties": {"density": {"bar": "met", "least_change_taken_as_resolved": "12%"}, "Young's modulus": {"bar": "missed, with an error in a change of 21% (23% among films), against a bar of 11% and 64% for predicting no change", "least_change_taken_as_resolved": "26%"}, "refractive index": {"bar": "missed, with an error in a change of 4.1% among films, against a bar of 3.5% and 19% for predicting no change", "least_change_taken_as_resolved": "7%"}, "dielectric constant κ": {"bar": "missed, with an error in a change of 37% (45% among films), against a bar of 15% and 90% for predicting no change", "least_change_taken_as_resolved": "57%"}, "Tauc gap": {"bar": "missed, with an error in a change of 23%, against a bar of 9% and 39% for predicting no change", "least_change_taken_as_resolved": "26%"}, "mean bond length": {"bar": "missed, with an error in a change of 2.7% among films, against a bar of 2% and 22% for predicting no change", "least_change_taken_as_resolved": "4%"}, "mean coordination number": {"bar": "missed, with an error in a change of 13% (15% among films), against a bar of 10% and 69% for predicting no change", "least_change_taken_as_resolved": "17%"}}}, "atoms_in_the_cell": {"Al": 2, "Ge": 1, "O": 66, "P": 6, "Si": 23}, "density_g_per_cm3": 2.274, "youngs_modulus_gpa": 57.581, "mean_coordination": 4.0, "mean_bond_length_angstrom": 1.615, "formation_energy_ev_per_atom": -2.808, "bulk_modulus_gpa": 32.889, "shear_modulus_gpa": 23.829, "failures": [], "structure_from_the_learned_potential": {"cubic_cell_side_angstrom": 11.399, "positions_angstrom": {"Al": [[3.427, 9.526, 3.665], [6.197, 5.945, 9.175]], "Ge": [[3.696, 2.974, 9.947]], "O": [[10.716, 5.29, 3.358], [11.109, 6.633, 5.526], [9.297, 8.77, 6.284], [7.546, 2.505, 3.396], [5.598, 7.395, 8.408], [1.587, 1.937, 7.192], [0.755, 3.29, 2.29], [2.005, 6.498, 8.394], [5.38, 9.727, 7.125], [9.791, 8.03, 8.564], [8.72, 6.808, 4.531], [3.444, 4.418, 5.614], [9.649, 1.973, 4.626], [3.061, 8.235, 2.457], [7.962, 9.301, 4.142], [0.677, 8.983, 4.592], [7.863, 6.328, 9.286], [1.123, 8.52, 9.739], [4.84, 8.704, 0.78], [0.01, 1.933, 9.249], [1.034, 11.071, 10.224], [11.309, 9.357, 0.449], [3.126, 8.919, 8.047], [10.319, 5.944, 9.926], [1.214, 5.133, 10.607], [4.694, 5.59, 1.802], [9.87, 10.526, 8.034], [11.05, 6.76, 0.91], [5.149, 2.414, 9.138], [5.118, 2.689, 6.647], [2.004, 5.134, 3.59], [2.237, 6.889, 5.479], [10.461, 2.607, 6.86], [2.092, 10.637, 3.372], [0.799, 8.4, 7.116], [5.03, 9.934, 3.149], [3.422, 9.295, 5.381], [6.145, 3.54, 1.469], [6.853, 7.82, 6.081], [2.524, 1.728, 10.15], [3.135, 1.793, 5.16], [0.343, 1.682, 0.36], [0.651, 4.254, 8.125], [2.55, 9.567, 0.366], [4.393, 6.322, 4.144], [3.1, 4.262, 8.965], [9.748, 2.236, 1.993], [9.578, 8.825, 2.165], [9.092, 7.957, 11.096], [5.819, 4.615, 8.069], [3.953, 3.564, 0.166], [7.335, 2.558, 7.843], [3.305, 11.341, 7.045], [10.974, 11.027, 3.595], [6.098, 7.479, 2.754], [5.046, 3.062, 3.969], [1.134, 11.358, 5.535], [7.665, 9.195, 8.159], [2.971, 7.074, 0.161], [8.533, 0.077, 2.862], [7.191, 9.618, 1.66], [9.49, 4.424, 5.429], [5.776, 5.345, 10.778], [6.509, 5.114, 3.464], [10.558, 4.155, 0.447], [0.303, 3.433, 4.858]], "P": [[3.298, 8.28, 0.917], [5.43, 6.144, 3.025], [0.811, 10.544, 4.209], [5.985, 3.097, 7.936], [9.199, 9.262, 7.802], [10.292, 3.092, 5.437]], "Si": [[0.362, 2.69, 7.895], [3.799, 9.796, 6.857], [5.767, 9.031, 2.079], [4.203, 2.991, 5.364], [11.03, 2.822, 1.213], [9.167, 7.058, 9.725], [1.161, 9.628, 10.891], [2.986, 5.692, 4.747], [5.178, 4.529, 0.573], [0.867, 7.767, 5.662], [6.319, 3.464, 3.066], [10.246, 8.206, 0.813], [8.88, 1.602, 3.17], [0.632, 4.333, 3.469], [6.324, 8.475, 7.506], [0.993, 1.258, 10.348], [2.304, 0.877, 6.22], [9.986, 5.864, 4.695], [1.796, 8.09, 8.358], [8.431, 9.85, 2.701], [8.18, 8.178, 5.256], [1.717, 5.082, 9.062], [11.161, 5.529, 11.221]]}}, "structure_relaxed_by_dft": {"cubic_cell_side_angstrom": 11.373, "positions_angstrom": {"Al": [[3.414, 9.511, 3.651], [6.201, 5.911, 9.144]], "Ge": [[3.695, 2.973, 9.921]], "O": [[10.69, 5.27, 3.34], [11.077, 6.61, 5.516], [9.274, 8.721, 6.279], [7.539, 2.519, 3.393], [5.586, 7.367, 8.396], [1.566, 1.941, 7.168], [0.772, 3.27, 2.288], [2.002, 6.489, 8.358], [5.371, 9.721, 7.127], [9.787, 8.051, 8.572], [8.687, 6.791, 4.504], [3.435, 4.42, 5.629], [9.623, 1.964, 4.625], [3.045, 8.214, 2.454], [7.931, 9.291, 4.139], [0.654, 8.97, 4.57], [7.861, 6.33, 9.252], [1.114, 8.491, 9.723], [4.829, 8.647, 0.777], [11.367, 1.931, 9.233], [1.039, 11.039, 10.189], [11.286, 9.341, 0.462], [3.115, 8.907, 8.029], [10.322, 5.943, 9.903], [1.235, 5.106, 10.577], [4.696, 5.603, 1.797], [9.832, 10.526, 7.984], [11.052, 6.741, 0.918], [5.157, 2.399, 9.135], [5.073, 2.67, 6.655], [2.01, 5.12, 3.593], [2.228, 6.898, 5.464], [10.42, 2.607, 6.851], [2.076, 10.612, 3.355], [0.782, 8.4, 7.098], [5.01, 9.918, 3.121], [3.419, 9.296, 5.367], [6.121, 3.539, 1.467], [6.821, 7.802, 6.066], [2.515, 1.73, 10.103], [3.11, 1.792, 5.131], [0.35, 1.662, 0.364], [0.649, 4.253, 8.099], [2.554, 9.529, 0.36], [4.385, 6.315, 4.137], [3.115, 4.256, 8.918], [9.734, 2.233, 1.996], [9.565, 8.793, 2.188], [9.079, 7.928, 11.096], [5.872, 4.567, 8.052], [3.92, 3.581, 0.167], [7.311, 2.465, 7.791], [3.282, 11.329, 7.034], [10.936, 11.009, 3.565], [6.099, 7.469, 2.769], [5.031, 3.07, 3.972], [1.115, 11.327, 5.512], [7.653, 9.17, 8.133], [2.951, 7.036, 0.171], [8.496, 0.08, 2.855], [7.188, 9.583, 1.642], [9.454, 4.409, 5.406], [5.768, 5.33, 10.743], [6.502, 5.11, 3.464], [10.55, 4.144, 0.447], [0.295, 3.426, 4.855]], "P": [[3.288, 8.242, 0.917], [5.426, 6.137, 3.029], [0.794, 10.524, 4.184], [5.983, 3.046, 7.915], [9.181, 9.248, 7.777], [10.259, 3.084, 5.427]], "Si": [[0.346, 2.691, 7.88], [3.79, 9.79, 6.847], [5.763, 9.006, 2.068], [4.18, 2.987, 5.361], [11.015, 2.807, 1.214], [9.164, 7.051, 9.711], [1.159, 9.605, 10.869], [2.982, 5.69, 4.754], [5.157, 4.532, 0.573], [0.847, 7.758, 5.644], [6.303, 3.462, 3.064], [10.236, 8.18, 0.836], [8.86, 1.599, 3.167], [0.639, 4.318, 3.463], [6.302, 8.456, 7.494], [0.99, 1.251, 10.321], [2.279, 0.881, 6.196], [9.955, 5.847, 4.674], [1.782, 8.078, 8.335], [8.416, 9.83, 2.697], [8.15, 8.154, 5.239], [1.729, 5.072, 9.028], [11.162, 5.514, 11.198]]}}, "run_times": ["melt and quench on the learned potential PET-MAD-S 1.6 (with VASP's single points, to correct its pressure), 6 runs (98 to 102 atoms): 8,544 to 16,786 s each on 4 vCPUs (AMD EPYC).", "r²SCAN+rVV10 relaxation in VASP, 6 runs (98 to 102 atoms): 322 to 1,959 s each on 16 vCPUs (AMD EPYC, Intel Xeon).", "r²SCAN response to a field in VASP, 4 runs (98 to 102 atoms): 1,384 to 1,868 s each on 16 vCPUs (AMD EPYC).", "r²SCAN+rVV10 force constants in VASP, 4 runs (98 to 102 atoms): 959 to 1,209 s each on 16 vCPUs (AMD EPYC, Intel Xeon).", "r²SCAN+rVV10 elastic constants in VASP, 6 runs (98 to 102 atoms): 1,494 to 3,534 s each on 16 vCPUs (AMD EPYC, Intel Xeon).", "HSE06 levels in VASP, 4 runs (98 to 102 atoms): 138 to 234 s each on 16 vCPUs (AMD EPYC, Intel Xeon).", "r²SCAN optical spectrum in VASP, 4 runs (98 to 102 atoms): 390 to 1,462 s each on 16 vCPUs (AMD EPYC).", "r²SCAN response to a field in VASP (again, by damped steps, as the Born charges had missed their sum rule), 2 runs (99 to 102 atoms): 1,523 to 2,455 s each on 16 vCPUs (AMD EPYC, Intel Xeon)."]}